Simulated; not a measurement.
{"formula": "ZnGa2O4", "space_group": "Imma", "property": "point defect", "of": {"defect": "Al on Zn's site"}, "method": {"name": "r²SCAN supercell at one k-point, searched from several starting structures in PBEsol, relaxed in VASP, given its energies by single points in our DFT code, corrected for its size, and set against HSE06's band edges", "program": "VASP 6.6.1 for the supercells' structures, with our DFT code for their energies, our DFT code for the band edges and the permittivity, and pydefect 0.10.1 for the correction", "known_error": "Twenty donors' levels were 0.15 eV from measured ones on average, but the seven deeper than 0.1 eV were 0.4 off and the worst 1.4; formation energies were 0.5 eV off for Schottky and Frenkel pairs, nearly all in halides, and a like calculation of neutral oxygen vacancies was 0.8 eV off. All those tests but the oxygen vacancies' had VASP's energies for the supercells, and not our DFT code's. The cells weren't relaxed again in our DFT code, which would usually change the energies only slightly."}, "notes": ["Charges from +1 to −1 were calculated, in a supercell of 84 atoms whose images lie 10.2 Å apart. There, at one mean-value k-point, away from Γ, VASP relaxed ten defect structures with PBEsol, and then, with r²SCAN, the best at each charge that the defect held. A relaxation stops, often at its first step in the second functional, once it is predicted to gain under 4 meV more in the first or 8 meV in the second, and that gain is counted. One that runs out of steps may have up to 50 meV left. The size correction (after Kumagai and Oba) uses a static permittivity of 10.8 to 11.9 by axis.", "The remaining notes are on the crystal's structure and ground state.", "The gap of an oxide of Zn, Cd, In or tetravalent Sn in r²SCAN is often half the real one."], "caution": "Some of these results are doubtful; see the notes after them.", "values": {"host_band_gap_eV": 3.36, "stable_charges": [1, 0], "further_charges_may_be_stable": true, "transition_levels": [{"charges": "+1/0", "above_valence_band_eV": 3.34, "below_conduction_band_eV": 0.03, "kind": "shallow donor"}], "formation_energy_with_fermi_level_at_valence_band_top_eV": {"+1": -2.85, "0": 0.49}, "formation_energy_with_fermi_level_in_mid_gap_eV": -1.17, "growth_for_these_energies": {"favours_the_defect": "most", "chemical_potentials_from_elements_at_0_K_eV": {"Al": -3.59, "Zn": 0.0}, "in_equilibrium_with": ["elemental Zn", "solid ZnO from the Materials Project", "solid ZnAl₂O₄ from the Materials Project"]}}, "structure": {"cell": {"a": 5.811, "b": 5.934, "c": 8.328}, "sites": [["Zn", "4c", 0.25, 0.25, 0.25], ["Ga", "4a", 0, 0, 0], ["Ga", "4e", 0, 0.25, 0.6347], ["O", "8h", 0, 0.005, 0.2354], ["O", "8i", 0.2352, 0.25, 0.9979]], "relaxed_in": "r²SCAN", "starting_structure": "a guess, made by putting other elements into another crystal's structure, and relaxing or resizing it with learned potentials"}, "ground_state": {"method": "r²SCAN", "program": "our DFT code", "energy_above_hull_meV_per_atom": 57, "magnetic_order": "none"}, "notes_on_the_results": {"notes": ["Aligned by the mean electrostatic potential, HSE06's valence-band top lies 0.99 eV below r²SCAN's, and its conduction-band bottom 0.32 eV above r²SCAN's, whose gap is 2.06 eV with the supercell's settings. Unless it is said below, a deep level stays put while those edges move, so its depth changes by that edge's shift.", "The formation energies and levels are from single points in our DFT code with r²SCAN, at the same k-point, on the structures that VASP relaxed: the perfect cell's and the defect's at a charge of +1. The elements' energies are our DFT code's too, as the chemical potentials are. The structures, the spins, the orbitals that decide which states count and the band masses are VASP's. So are r²SCAN's own gap and band edges above.", "The level (+1/0) is shallow: no deeper state of its electron was found by a search that began in PBEsol, and a hydrogen-like model with a calculated band mass of 0.26 free-electron masses binds it by roughly 0.027 eV.", "At a charge of +1, it has 6 O at 1.92 to 1.95 Å, where Zn had 6 O at 2.06 to 2.10 Å.", "These energies put the crystal 3 meV per atom above its competing phases of other formulas, which is within the functional's error, so it is taken as level with them, which narrows the chemical potentials' range or fixes them.", "At a charge of −1 the extra electrons spread widely from each of the search's usual starting structures that settled in PBEsol, whose conduction band lies too low. So four distorted starting structures were relaxed again at a k-point where that band lies 0.91 eV higher. None gave a settled structure with those electrons localised in the gap. A DX centre isn't ruled out.", "O₂ is taken as no richer than at 1000 K and 1 bar, and all else is at 0 K. With the Fermi level less than 2.85 eV above the valence-band top its energy is below zero, so it would form until it had pushed the Fermi level back.", "Only the nearest neighbours are listed, so longer bonds may be left out. HSE06 often makes so wide a gap too narrow, by a few tenths of an eV or, in the widest, by over 2 eV, so levels may lie further from one edge or both than is given, and one just inside the true gap may be missed. The edges' error also passes into the formation energies of charged states, and of those with a shallow or localised carrier.", "The remaining notes are on the crystal's structure and ground state.", "The crystal lies 57 meV per atom above another structure of this formula, one from the Materials Project in space group Fd-3m."]}, "run_times": {"this_property": ["Our DFT code, r²SCAN single point (14 atoms, 4×4×4 k-mesh): 8 s on 4 vCPUs (AMD EPYC).", "Our DFT code, HSE06 single point (14 atoms, 4×4×4 k-mesh): 16 s on 16 vCPUs (AMD EPYC).", "Our DFT code, r²SCAN single point with band energies (14 atoms, 5×5×5 k-mesh, bands at 4 k-points): 12 s on 4 vCPUs (AMD EPYC).", "Our DFT code, r²SCAN DFPT Γ-point phonons, permittivity and Born charges with their ground state (14 atoms, 5×5×5 k-mesh, further k-points of its own for the field's response): 43 s on 16 vCPUs (AMD EPYC).", "pydefect, finite-size charge corrections, 9 runs: 2 to 3 s each on 4 vCPUs, summing to 19 s.", "Our DFT code, r²SCAN single point, 2 runs (84 atoms, 1 k-point): 15 s and 35 s (charged cell) on 4 vCPUs (Intel Xeon).", "Its runs, timed or not, include those on the perfect crystal, and any on an element, but not those behind its hull of competing phases."]}}